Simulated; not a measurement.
{"material": "amorphous SiO₂/largely crystalline HfO₂ with an oxide layer of 50% Ac and 50% Ge", "family": "dipole layers between amorphous silica and largely crystalline hafnia", "design": {"dopant": "Ge", "codopant": "Ac", "share": 50}, "added_cations_1e14_per_cm2": {"Ac": 3.63, "Ge": 3.63}, "method": "Learned potentials made this structure. NEP89 quenched the two films, and PET-MAD relaxed them, and then, with every mass set to 25 u, melted the middle of the stack at 5000 K, held it at 3200 K for 4.5 ps, cooled it to 1400 K in 9 ps and then to 100 K, and relaxed it. r²SCAN at 500 eV (PAW, Γ point, dipole correction) then relaxed it for up to 12 steps, towards 0.12 eV/Å. Atoms tagged 0 stayed where the potentials put them, and those tagged 2 moved as one body. The undoped stacks' and crystalline oxides' values were calculated beforehand in the DFT code, with the same PAW files. A threshold shift is the vacuum step of a blank, which is the same stack with a layer of HfO₂, less this stack's.", "check_against_measurements": "This method missed its check: for six elements, differences between mean shifts were 0.32 V off, where 0.25 was allowed and predicting no change gives 0.44. That supports a large change's direction, and not its size. The other quantities are unchecked. No measured shift was compared for Ac. No measured shift was compared for Ge.", "limits": "There is no silicon channel, gate metal or fixed charge, and the layer was put at the interface by hand. The potentials have no explicit long-range electrostatics. PET-MAD's energies favour large dipoles more than r²SCAN's do, so it probably exaggerates differences between layers. The slab's free faces can set its gap. The melt's height is fixed by an assumed volume for each oxide, which the added thickness mostly repeats.", "note": "This is one small glass. Its step scatters from glass to glass by 0.6 to 1.2 V, depending on the layer, so only the mean of many is a prediction. A state's shares are as the DFT code divides it among the atoms, and another division would give other shares.", "zero_of_the_shifts": "The blank only adds HfO₂ to HfO₂, which should shift nothing, yet its vacuum step lies 0.26 ± 0.05 V from that of the stack with no layer, for an unknown cause. So the zero of these shifts is unsure by about that much, and those from the blank were mostly more negative than the measured ones.", "threshold_shift_of_all_cells_V": {"mean": -0.442, "standard_error": 0.082, "cells": 124, "mean_from_the_stack_with_no_layer": -0.177}, "r2SCAN": {"vacuum_step_hafnia_less_silica_eV": -1.647, "slab_gap_eV": 3.808, "highest_filled_state_shares": {"Si": 0.0, "O": 0.96, "Hf": 0.01, "Ge": 0.02, "Ac": 0.01}, "lowest_empty_state_shares": {"Si": 0.0, "O": 0.46, "Hf": 0.54, "Ge": 0.0, "Ac": 0.0}, "threshold_shift_V": 0.107, "largest_force_left_eV_per_angstrom": 0.082, "dopants": {"Ac": {"effective_coordination_number": 6.15, "oxygen_bond_angstrom": 2.539, "share_of_its_oxygens_on_Si": 0.27, "share_of_its_oxygens_on_Hf": 0.65}, "Ge": {"effective_coordination_number": 3.96, "oxygen_bond_angstrom": 1.756, "share_of_its_oxygens_on_Si": 0.43, "share_of_its_oxygens_on_Hf": 0.29}}, "Si_O_Si_bridges": 39, "oxygens_on_one_Si": 18, "O_O_bonds": 0}, "structure_from_the_learned_potentials": {"cell_angstrom": [10.5, 10.5, 30.0], "elements": "Si O Si O O O O Si Si Si O Si Si O O O O O Si O O O Si Si O O Si O O Si Si O Si O O O O O Si O O Si O O O O O Si Si O O O O Si Si O O O O O O Si Si O O O O Si O Si O O O Hf Hf O Hf Hf O Hf Hf O O O O O O O O O Hf Hf Hf O O O O O O O Hf Hf Hf Hf O O O O Hf O O O Hf O O Hf O O O O O Hf O O O O O Hf O O O O Hf O Hf Hf Hf Hf O O O O O Hf O Ge O Ac Ac Ge Ac O Ge O O O O O Ac O O O O O Ge O", "tags": "1111100100001101100111010101011000010011100001010010110000011100101110112221112112112111112221111212111212121111121222121121221211121111121112211111111111111111111111", "positions_angstrom": [[6.353, 6.043, 9.842], [1.973, 1.505, 15.047], [0.075, 3.795, 10.243], [3.798, 4.394, 18.268], [5.503, 10.324, 11.991], [4.228, 0.771, 6.193], [3.615, 0.023, 8.548], [0.63, 6.661, 10.239], [8.544, 1.323, 6.309], [1.654, 8.799, 6.814], [7.317, 7.693, 6.291], [6.32, 3.353, 6.346], [5.128, 6.79, 14.744], [6.666, 2.105, 10.624], [10.498, 6.438, 8.735], [6.133, 4.396, 9.83], [9.113, 6.717, 14.424], [3.289, 8.769, 6.644], [4.272, 9.977, 7.163], [7.146, 6.263, 11.194], [9.464, 1.175, 15.012], [7.128, 0.477, 15.186], [1.027, 1.058, 6.025], [5.805, 2.869, 9.426], [3.034, 5.487, 8.21], [4.312, 2.576, 10.045], [7.544, 6.204, 6.933], [9.839, 0.353, 10.012], [8.376, 9.32, 8.174], [3.864, 3.344, 11.427], [4.878, 3.768, 14.205], [3.107, 3.1, 7.32], [0.102, 6.146, 7.155], [7.594, 2.522, 5.761], [7.888, 10.376, 5.894], [5.09, 3.465, 12.567], [9.104, 5.886, 6.626], [1.35, 9.315, 8.355], [0.436, 0.945, 11.026], [7.388, 10.348, 10.179], [0.303, 5.248, 11.041], [2.081, 4.222, 7.855], [1.308, 1.248, 7.63], [0.946, 4.78, 6.847], [2.177, 1.953, 5.247], [9.036, 3.812, 9.867], [8.712, 1.345, 7.954], [6.778, 0.637, 11.44], [7.343, 9.203, 6.894], [6.665, 4.953, 6.353], [2.692, 2.557, 12.239], [1.139, 9.95, 5.766], [2.22, 6.92, 10.132], [3.43, 5.958, 9.737], [8.544, 0.18, 9.078], [5.803, 9.532, 7.285], [6.145, 2.661, 7.824], [0.892, 7.412, 6.505], [7.179, 6.339, 8.512], [5.642, 5.216, 14.4], [1.285, 3.669, 9.173], [2.949, 2.997, 18.175], [2.012, 0.276, 8.742], [4.918, 3.121, 5.509], [0.213, 7.934, 11.176], [10.025, 1.533, 5.665], [1.833, 0.806, 10.224], [8.02, 1.496, 14.248], [3.44, 4.812, 10.909], [3.613, 2.255, 6.02], [4.864, 6.697, 9.733], [1.902, 3.434, 17.027], [2.0, 9.714, 22.904], [9.006, 8.043, 24.035], [0.267, 5.606, 22.426], [7.635, 1.438, 17.402], [9.074, 2.785, 21.9], [10.092, 4.56, 18.996], [9.015, 4.617, 22.932], [5.742, 1.234, 16.644], [5.23, 7.564, 20.259], [7.256, 6.798, 24.163], [7.31, 3.618, 21.777], [7.368, 1.112, 21.523], [5.504, 1.651, 23.609], [0.546, 3.519, 14.26], [3.844, 8.989, 20.141], [6.742, 5.864, 20.436], [6.588, 4.085, 17.408], [8.023, 8.759, 17.233], [3.747, 0.316, 23.442], [7.248, 0.315, 23.453], [5.503, 8.052, 24.028], [6.644, 8.634, 19.457], [3.647, 6.208, 20.472], [9.792, 3.772, 17.14], [2.295, 10.429, 18.53], [3.758, 9.238, 24.745], [2.222, 2.37, 19.56], [9.006, 1.647, 23.625], [3.924, 0.414, 19.55], [7.487, 1.401, 19.45], [6.118, 8.359, 17.388], [3.766, 5.61, 22.425], [5.859, 2.844, 19.854], [2.005, 1.651, 23.607], [5.786, 0.457, 18.854], [1.995, 7.144, 22.228], [8.954, 10.426, 16.682], [3.77, 3.712, 21.441], [9.036, 10.485, 19.146], [8.852, 5.901, 18.407], [2.046, 2.759, 21.792], [5.517, 4.624, 22.922], [6.348, 7.227, 15.728], [0.245, 0.313, 23.452], [5.497, 7.143, 22.222], [3.756, 6.796, 24.166], [5.323, 2.586, 15.19], [0.252, 9.233, 24.753], [3.782, 10.091, 14.258], [0.342, 2.49, 16.014], [7.246, 9.236, 24.753], [10.368, 9.025, 15.967], [2.015, 4.621, 22.923], [0.257, 6.792, 24.172], [0.136, 6.218, 20.51], [7.271, 5.608, 22.424], [0.321, 3.755, 21.275], [3.98, 1.814, 17.73], [8.955, 2.849, 19.773], [5.505, 9.716, 22.893], [2.482, 5.852, 16.964], [0.655, 8.895, 19.873], [5.714, 4.694, 18.933], [0.546, 0.347, 19.432], [5.515, 2.796, 21.906], [2.002, 8.046, 24.033], [5.343, 6.716, 18.344], [0.16, 0.9, 17.383], [0.384, 1.13, 21.444], [9.009, 7.14, 22.227], [9.0, 9.71, 22.907], [1.901, 7.206, 19.865], [4.968, 9.841, 16.71], [2.114, 2.838, 13.885], [3.784, 1.145, 21.502], [2.434, 9.667, 16.076], [7.933, 4.208, 11.896], [1.292, 8.863, 12.243], [8.092, 5.14, 15.955], [7.809, 1.043, 12.66], [4.36, 9.279, 12.891], [2.552, 7.565, 17.972], [2.991, 8.941, 11.802], [1.399, 5.454, 18.683], [0.165, 2.525, 11.331], [0.573, 10.489, 12.333], [8.862, 7.918, 19.787], [1.246, 8.196, 13.871], [3.774, 6.756, 15.62], [0.9, 6.36, 15.941], [3.292, 4.055, 14.439], [7.907, 3.116, 14.235], [10.493, 7.535, 14.986], [5.042, 7.703, 13.398]]}, "structure_after_r2SCAN": {"cell_angstrom": [10.5, 10.5, 30.0], "elements": "Si O Si O O O O Si Si Si O Si Si O O O O O Si O O O Si Si O O Si O O Si Si O Si O O O O O Si O O Si O O O O O Si Si O O O O Si Si O O O O O O Si Si O O O O Si O Si O O O Hf Hf O Hf Hf O Hf Hf O O O O O O O O O Hf Hf Hf O O O O O O O Hf Hf Hf Hf O O O O Hf O O O Hf O O Hf O O O O O Hf O O O O O Hf O O O O Hf O Hf Hf Hf Hf O O O O O Hf O Ge O Ac Ac Ge Ac O Ge O O O O O Ac O O O O O Ge O", "tags": "1111100100001101100111010101011000010011100001010010110000011100101110112221112112112111112221111212111212121111121222121121221211121111121112211111111111111111111111", "positions_angstrom": [[6.253, 6.165, 9.792], [1.766, 1.996, 14.877], [0.039, 3.878, 10.154], [3.567, 4.957, 18.013], [5.363, 10.577, 11.834], [4.228, 0.771, 6.193], [3.615, 0.023, 8.548], [0.602, 6.724, 10.23], [8.544, 1.323, 6.309], [1.654, 8.799, 6.814], [7.317, 7.693, 6.291], [6.32, 3.353, 6.346], [4.917, 7.104, 14.509], [6.612, 2.244, 10.516], [10.498, 6.438, 8.735], [5.993, 4.524, 9.74], [8.872, 7.328, 14.185], [3.289, 8.769, 6.644], [4.272, 9.977, 7.163], [7.002, 6.387, 11.159], [9.275, 1.605, 14.842], [6.931, 0.854, 15.08], [1.027, 1.058, 6.025], [5.716, 2.988, 9.366], [3.034, 5.487, 8.21], [4.22, 2.688, 9.96], [7.544, 6.204, 6.933], [9.852, 0.327, 9.974], [8.376, 9.32, 8.174], [3.772, 3.489, 11.315], [4.692, 4.122, 13.991], [3.107, 3.1, 7.32], [0.102, 6.146, 7.155], [7.594, 2.522, 5.761], [7.888, 10.376, 5.894], [4.997, 3.613, 12.437], [9.104, 5.886, 6.626], [1.35, 9.315, 8.355], [0.389, 1.043, 10.967], [7.365, 10.452, 10.166], [0.3, 5.297, 11.01], [2.081, 4.222, 7.855], [1.308, 1.248, 7.63], [0.946, 4.78, 6.847], [2.177, 1.953, 5.247], [9.039, 3.946, 9.674], [8.712, 1.345, 7.954], [6.694, 0.81, 11.346], [7.343, 9.203, 6.894], [6.665, 4.953, 6.353], [2.534, 2.768, 12.081], [1.139, 9.95, 5.766], [2.174, 7.044, 10.063], [3.394, 6.096, 9.678], [8.544, 0.18, 9.078], [5.803, 9.532, 7.285], [6.145, 2.661, 7.824], [0.892, 7.412, 6.505], [7.179, 6.339, 8.512], [5.464, 5.559, 14.163], [1.31, 3.679, 9.176], [2.701, 3.576, 17.917], [2.012, 0.276, 8.742], [4.918, 3.121, 5.509], [0.141, 7.989, 11.156], [10.025, 1.533, 5.665], [1.801, 0.879, 10.194], [7.813, 1.848, 14.116], [3.414, 4.987, 10.861], [3.613, 2.255, 6.02], [4.803, 6.873, 9.605], [1.695, 4.021, 16.731], [1.712, 10.398, 22.641], [8.718, 8.726, 23.771], [-0.021, 6.29, 22.162], [7.416, 2.031, 17.172], [8.778, 3.462, 21.656], [9.852, 5.144, 18.741], [8.727, 5.3, 22.668], [5.512, 1.715, 16.493], [4.948, 8.201, 19.977], [6.968, 7.481, 23.899], [7.023, 4.305, 21.528], [7.095, 1.781, 21.274], [5.216, 2.334, 23.345], [0.327, 3.949, 13.978], [3.574, 9.629, 19.946], [6.493, 6.553, 20.174], [6.352, 4.701, 17.167], [7.798, 9.249, 17.0], [3.459, 0.998, 23.178], [6.96, 0.998, 23.189], [5.215, 8.734, 23.764], [6.32, 9.263, 19.118], [3.365, 6.858, 20.214], [9.599, 4.268, 16.935], [2.045, 11.038, 18.356], [3.47, 9.92, 24.481], [1.925, 3.022, 19.301], [8.718, 2.33, 23.361], [3.668, 1.033, 19.336], [7.25, 2.04, 19.196], [5.891, 8.832, 17.075], [3.479, 6.293, 22.161], [5.604, 3.502, 19.617], [1.717, 2.334, 23.343], [5.539, 1.128, 18.654], [1.707, 7.827, 21.964], [8.733, 10.923, 16.526], [3.483, 4.383, 21.194], [8.765, 11.086, 18.89], [8.607, 6.457, 18.126], [1.763, 3.432, 21.524], [5.229, 5.307, 22.658], [6.115, 7.611, 15.488], [-0.042, 0.996, 23.188], [5.209, 7.826, 21.958], [3.468, 7.479, 23.902], [5.065, 2.997, 15.054], [-0.036, 9.916, 24.489], [3.603, 10.431, 14.044], [0.118, 2.998, 15.785], [6.958, 9.919, 24.49], [10.162, 9.526, 15.802], [1.728, 5.304, 22.66], [-0.031, 7.475, 23.908], [-0.145, 6.863, 20.242], [6.983, 6.29, 22.161], [0.032, 4.414, 21.038], [3.706, 2.363, 17.512], [8.683, 3.491, 19.544], [5.217, 10.399, 22.629], [2.215, 6.356, 16.743], [0.378, 9.5, 19.62], [5.473, 5.323, 18.662], [0.29, 0.945, 19.21], [5.233, 3.476, 21.644], [1.714, 8.73, 23.77], [5.009, 7.303, 18.088], [-0.045, 1.443, 17.168], [0.1, 1.778, 21.192], [8.721, 7.823, 21.963], [8.712, 10.394, 22.644], [1.622, 7.814, 19.582], [4.721, 10.332, 16.568], [1.902, 3.258, 13.65], [3.499, 1.813, 21.248], [2.172, 10.228, 15.886], [7.878, 4.321, 11.734], [1.186, 9.015, 12.162], [7.922, 5.662, 15.677], [7.682, 1.291, 12.568], [4.183, 9.571, 12.713], [2.24, 8.133, 17.682], [2.846, 9.134, 11.633], [1.187, 5.987, 18.505], [0.032, 2.602, 11.236], [0.471, 10.633, 12.301], [8.573, 8.513, 19.506], [1.16, 8.487, 13.83], [3.554, 7.063, 15.372], [0.531, 6.753, 15.826], [3.106, 4.47, 14.1], [7.66, 3.457, 14.086], [10.264, 8.016, 14.854], [4.863, 7.996, 13.162]]}, "run_times": ["melt and quench of 2 cells with the learned potential PET-MAD, 64 runs (166 atoms): 2,563 to 6,130 s each on 4 vCPUs (AMD EPYC, Intel Xeon).", "r²SCAN relaxation, 128 runs (166 atoms): 280 to 3,673 s each on 16 vCPUs (AMD EPYC, Intel Xeon).", "HSE06 single point, 4 runs (166 atoms): 729 to 1,142 s each on 16 vCPUs (AMD EPYC)."]}